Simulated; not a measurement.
{"formula": "Rb2MoI2Cl4", "space_group": "I4/mmm", "property": "band gap", "method": {"name": "HSE06, without phonons or spin–orbit coupling", "program": "dft", "known_error": "In our one test on a magnet of a 4d or 5d metal HSE06's gap was about 2 eV wider than the measured one, and in 44 magnetic insulators of 3d metals it missed by 0.7 eV on average."}, "notes": ["Whether the gap is direct is judged in the zone of the magnetic cell, which is twice as large as the crystal's primitive cell and folds its bands.", "Spin–orbit coupling, which is left out, may narrow this gap.", "In our tests on 207 iodides, it took 0.2 eV off the gap in the median, and up to 0.5.", "An atomic sphere holds only a third to three quarters of a 4d or 5d ion's spin.", "The remaining notes are on the crystal's structure and ground state.", "r²SCAN+U+rVV10 can choose the wrong magnetic order, or give one to a crystal that really has none."], "caution": "The crystal's structure or ground state is in some doubt; see the notes after the results.", "structure": {"cell": {"a": 7.385, "c": 10.691}, "sites": [["Rb", "4d", 0, 0.5, 0.25], ["Mo", "2a", 0, 0, 0], ["I", "4e", 0, 0, 0.2622], ["Cl", "8h", 0.2282, 0.2282, 0]], "relaxed_in": "r²SCAN+U+rVV10 (U = 2.7 eV on Mo)", "starting_structure": "a calculated one, made by putting other elements into a structure from the Materials Project or the Crystallography Open Database and relaxing it with the learned potential PET-OMat"}, "values": {"band_gap_eV": 1.36, "gap_type": "direct", "least_direct_gap_eV": 1.36, "band_gap_with_spin_orbit_eV": null, "sizes_of_the_largest_moments_within_atomic_spheres_μB": {"Mo": 1.38}}, "ground_state": {"method": "r²SCAN+U+rVV10", "program": "dft", "energy_above_hull_meV_per_atom": 84, "band_gap_eV": 0.96, "band_gap_with_spin_orbit_eV": 0.74, "magnetic_order": "antiferromagnetic"}, "notes_on_the_results": {"notes": ["HSE06 with spin–orbit coupling isn't set up here for magnets. The change that the coupling makes in r²SCAN+U+rVV10 would leave a gap of 1.13 eV, but what it does to this partly filled shell there needn't hold in HSE06.", "The remaining notes are on the crystal's structure and ground state.", "The crystal's relaxation began in space group Fmmm with 9 atoms in the primitive cell, and ended within 0.03 Å of the higher symmetry of space group I4/mmm.", "The gap in r²SCAN+U+rVV10 may be too narrow, but a U on Mo or W can also open a gap in a crystal that is really a metal."]}, "run_times": {"this_property": ["HSE06 single point with band energies (18 atoms, 18 k-points, bands at 5 k-points, spin-polarised): 1.7 min on 16 vCPUs (Intel Xeon).", "HSE06 single point with band energies (18 atoms, 18 k-points, bands at 5 k-points, spin-polarised): 74 s on 32 vCPUs (Intel Xeon).", "PBEsol+U single point, 2 runs (18 atoms, 4 k-points, spin-polarised): 9 to 13 s each on 4 vCPUs (Intel Xeon).", "PBEsol+U search for the lowest filling of the orbitals (18 atoms, 4 k-points, spin-polarised, light settings): 67 s on 4 vCPUs (Intel Xeon).", "Together these used 72 vCPU-minutes."]}}